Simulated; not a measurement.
{"formula": "Ba5TeSe4", "space_group": "Immm", "property": "spin–orbit splittings at the band edges", "method": {"name": "r²SCAN with spin–orbit coupling", "program": "dft", "known_error": "In our tests on 11 semiconductors with no atom heavier than tellurium, r²SCAN's split-off energies were typically 5% under the measured ones (in Carrier and Wei, arXiv:cond-mat/0403409), while its gaps are usually too narrow, and its spin splittings have had only one test against measurement (Sakano et al., arXiv:1205.3005)."}, "notes": ["The bands, and so the gap, were made self-consistent with spin–orbit coupling, with no atom moved.", "The crystal has an inversion, which with time reversal keeps every level twofold, so no band's spins are split.", "Coordinates of k are in the reciprocal axes of the conventional cell.", "The remaining notes are on the crystal's structure and ground state.", "The gap in r²SCAN+rVV10 is typically 20 to 30% too narrow, by our tests.", "With spin–orbit coupling a gap in r²SCAN+rVV10 is usually too narrow, so it needn't be nearer the real one than the gap without."], "structure": {"cell": {"a": 4.723, "b": 6.708, "c": 23.667}, "sites": [["Ba", "2a", 0, 0, 0], ["Ba", "4i", 0, 0, 0.1987], ["Ba", "4i", 0, 0, 0.3934], ["Te", "2d", 0.5, 0, 0.5], ["Se", "4j", 0.5, 0, 0.1009], ["Se", "4j", 0.5, 0, 0.2971]], "relaxed_in": "r²SCAN+rVV10", "starting_structure": "a calculated one from the Alexandria database"}, "values": {"r²SCAN_gap_without_the_coupling_eV": 2.16, "r²SCAN_gap_with_the_coupling_eV": 1.98, "valence_top_at": "Γ", "conduction_bottom_at": "zone-boundary point k = (0.5, 0, 0.5)", "valence_spin_splitting_meV": 0, "valence_spin_splitting_coefficient_α_eV_Å": 0, "conduction_spin_splitting_meV": 0, "conduction_spin_splitting_coefficient_α_eV_Å": 0}, "ground_state": {"method": "r²SCAN+rVV10", "program": "dft", "energy_above_hull_meV_per_atom": 14, "magnetic_order": "none"}, "notes_on_the_results": {"notes": ["Without the coupling, the valence edge at Γ has three levels within 108 meV. With it, the second pair of levels there lies 86 meV lower than the first, and the third 584 meV lower. The closest fit to one threefold level has a split-off energy of 535 meV. That doesn't count as a value, since without the coupling another level lies 459 meV lower, and the coupling here may be strong enough to mingle the two.", "Without the coupling, the conduction edge isn't a threefold level that lies clear of the other bands, so it gets no split-off energy."]}, "run_times": {"this_property": ["r²SCAN single point, 2 runs (10 atoms): 10 s (25 k-points) and 22 s (120 k-points) on 4 vCPUs (AMD EPYC).", "r²SCAN single point with band energies, 2 runs (10 atoms, 25 k-points): 12 s (bands at 13 k-points) and 29 s (bands at 59 k-points) on 4 vCPUs (AMD EPYC).", "r²SCAN+SOC single point with band energies (10 atoms, 25 k-points, with a search for the band edges over many further k-points): 24 s on 16 vCPUs (AMD EPYC).", "Together these used 11 vCPU-minutes."]}}